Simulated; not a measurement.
{"formula": "Te2SeO7", "space_group": "Pmn2_1", "property": "point defect", "of": {"defect": "Al on Te's site"}, "method": {"name": "r²SCAN+rVV10 supercell at one k-point, searched from several starting structures in PBEsol, corrected for its size, and set against HSE06's band edges", "program": "VASP 6.6.1, with our DFT code for the band edges and the permittivity, and pydefect 0.10.1 for the correction", "known_error": "Twenty-four acceptors' levels were 0.26 eV from measured ones on average, and mostly too deep; formation energies were 0.5 eV off for Schottky and Frenkel pairs, nearly all in halides, and a like calculation of neutral oxygen vacancies was 0.8 eV off."}, "notes": ["Charges from −1 to −3 were calculated, in a supercell of 80 atoms whose images lie 11.3 Å apart. There, at one mean-value k-point, away from Γ, VASP relaxed nine defect structures with PBEsol, and then, with r²SCAN+rVV10, the best at each charge that the defect held. A relaxation stops, often at its first step in the second functional, once it is predicted to gain under 4 meV more in the first or 8 meV in the second, and that gain is counted. One that runs out of steps may have up to 50 meV left. The size correction (after Kumagai and Oba) uses a static permittivity of 12.2 to 15.3 by axis.", "The remaining notes are on the crystal's structure and ground state.", "The gap in r²SCAN+rVV10 is typically 20 to 30% too narrow, by our tests."], "caution": "Some of these results are doubtful; see the notes after them.", "values": {"host_band_gap_eV": 4.55, "stable_charges": [-1, -3], "further_charges_may_be_stable": true, "transition_levels": [{"charges": "-1/-3", "above_valence_band_eV": 2.1, "below_conduction_band_eV": 2.45}], "formation_energy_with_fermi_level_at_valence_band_top_eV": {"-1": 3.13, "-3": 7.33}, "formation_energy_with_fermi_level_in_mid_gap_eV": 0.51, "growth_for_these_energies": {"chemical_potentials_from_elements_at_0_K_eV": {"Al": -8.03, "Te": -2.09}, "in_equilibrium_with": ["the phases into which the crystal would decompose, in its place", "solid TeO₃ from the Materials Project", "solid Te₄O₉ from the Materials Project", "solid Al₂TeO₆ (structure by analogy)"]}}, "structure": {"cell": {"a": 8.577, "b": 7.371, "c": 4.768}, "sites": [["Te", "4b", 0.2062, 0.1709, 0], ["Se", "2a", 0, 0.4595, 0.4315], ["O", "2a", 0, 0.103, 0.1293], ["O", "2a", 0, 0.3027, 0.6792], ["O", "2a", 0, 0.6649, 0.5561], ["O", "4b", 0.1588, 0.431, 0.2363], ["O", "4b", 0.2147, 0.9165, 0.8469]], "relaxed_in": "r²SCAN+rVV10", "starting_structure": "a calculated one from the Open Quantum Materials Database"}, "ground_state": {"method": "r²SCAN+rVV10", "program": "our DFT code", "energy_above_hull_meV_per_atom": 37, "magnetic_order": "none"}, "notes_on_the_results": {"notes": ["Aligned by the mean electrostatic potential, HSE06's valence-band top lies 0.55 eV below r²SCAN+rVV10's, and its conduction-band bottom 0.40 eV above r²SCAN+rVV10's, whose gap is 3.60 eV with the supercell's settings. These values leave out spin–orbit coupling, which narrows the ground state's gap by 0.04 eV. Unless it is said below, a deep level stays put while those edges move, so its depth changes by that edge's shift.", "The level (−1/−3) takes more than one electron at once (negative U), and there the charge −2 lies 0.59 eV higher with its hole self-trapped (and its self-interaction taken out). It isn't known whether the defect can turn positive.", "At a charge of −3, it has 6 O at 1.83 to 2.16 Å, where Te had 4 O at 1.90 to 2.26 Å, and one O atom has moved 1.4 Å towards the defect's site. At a charge of −1, it has 5 O at 1.81 to 1.99 Å, where Te had 4 O at 1.90 to 2.26 Å, and lies 0.3 Å off the site, and one O atom has moved 1.0 Å towards the defect's site.", "By these energies the crystal can't form from O₂ at 1000 K and 1 bar (−1.10 eV for O), so, of the growths that its competing phases allow, the one that needs the least of that gas is taken, whether or not it is the best. These energies put the crystal 37 meV per atom above its competing phases of other formulas, so it is taken as level with them, which narrows the chemical potentials' range or fixes them.", "These further numbers aren't settled. The distortion that traps the hole costs 1.46 eV, so that its light would peak at 1.58 eV. With a calculated band mass of 1.7 free-electron masses, a hydrogen-like model would bind the hole at a charge of 0 by roughly 0.11 eV.", "No charge more positive than −1 was calculated. The defect may rearrange again to take more carriers, so which of those are stable isn't known.", "These numbers aren't settled, and are only for information. With the Fermi level at the valence-band top, the formation energy came out at 3.02 eV or less at a charge of 0. A bound isn't a run's energy, but that of the next charge with a weakly bound carrier added.", "With the Fermi level at the valence-band top, the formation energy is 5.83 eV at a charge of −2. By these runs that charge is never stable.", "With the Fermi level less than 2.10 eV below the conduction-band bottom its energy is below zero, so it would form until it had pushed the Fermi level back.", "Only the nearest neighbours are listed, so longer bonds may be left out. HSE06 often makes so wide a gap too narrow, by a few tenths of an eV or, in the widest, by over 2 eV, so levels may lie further from one edge or both than is given, and one just inside the true gap may be missed. The edges' error also passes into the formation energies of charged states, and of those with a shallow or localised carrier."]}, "run_times": {"this_property": ["Our DFT code, r²SCAN single point, 2 runs (20 atoms): 11 s (45 k-points) and 34 s (144 k-points) on 4 vCPUs (Intel Xeon).", "Our DFT code, r²SCAN single point with band energies, 2 runs (20 atoms, 45 k-points): 14 s (bands at 47 k-points) and 17 s (bands at 64 k-points) on 16 vCPUs (AMD EPYC).", "Our DFT code, r²SCAN single point with band energies, 2 runs (20 atoms): 16 s (72 k-points, bands at 4 k-points) and 23 s (45 k-points, bands at 10 k-points) on 4 vCPUs (AMD EPYC).", "Our DFT code, HSE06 single point with band energies (20 atoms, 24 k-points, bands at 4 k-points): 1.8 min on 16 vCPUs (AMD EPYC).", "Our DFT code, r²SCAN DFPT Γ-point phonons, permittivity and Born charges with their ground state (20 atoms, 45 k-points, further k-points of its own for the field's response): 56 s on 16 vCPUs (AMD EPYC).", "pydefect, finite-size charge corrections, 22 runs: 2 to 5 s each on 4 vCPUs, summing to 58 s.", "Its runs, timed or not, include those on the perfect crystal, and any on an element, but not those behind its hull of competing phases."]}}